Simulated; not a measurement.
{"formula": "Na2MnSiO4", "space_group": "Pc", "property": "dielectric response", "method": {"name": "r²SCAN+U (U = 1.7 eV on Mn) finite displacements for the vibrations and the Born charges, by forces and Berry phases, and HSE06 perturbation theory for the electronic permittivity, at 0 K, in its magnetic order", "program": "dft", "known_error": "In our tests of this method on magnetic insulators in which HSE06 gave a value, most of them with a U, the electronic permittivity was typically 5% from the measured one (12 crystals, whose mean errors reached 10%), and the static one typically 7% (15, many measured at room temperature, whose mean errors reached 21%)."}, "notes": ["Perturbation theory here doesn't take r²SCAN with spin, so the electronic permittivity is HSE06's, on the same structure.", "The indices and the reflectance, at normal incidence, hold well below the gap and above the vibrations, and the polarisability is by Clausius and Mossotti's relation. A single permittivity is a mean over directions, and the single index and the reflectance follow from the mean electronic permittivity. The principal indices are listed lowest first, and the birefringence is their spread.", "Tensors have x along a and y in the plane of a and b, and a Born tensor is that of the atom at its site's listed position, with a row for each direction of the field. An element's sites are numbered in the structure's order.", "The listed frequencies are harmonic, at Γ and transverse, with each degenerate set given once. Stability away from Γ wasn't calculated.", "The static permittivity is for a cell that keeps its shape, so it leaves out any part from a piezoelectric strain.", "The remaining notes are on the crystal's structure and ground state.", "In our tests on oxides of divalent Mn or Ni, the gap in r²SCAN with a U was mostly too narrow, by up to 1.8 eV.", "r²SCAN+U can choose the wrong magnetic order, or give one to a crystal that really has none."], "values": {"static_permittivity": 5.63, "electronic_permittivity": 2.57, "ionic_permittivity": 3.06, "refractive_index": 1.6, "principal_refractive_indices": [1.591, 1.608, 1.612], "birefringence": 0.021, "reflectance_below_the_gap": 0.054, "electronic_polarisability_Å3_per_formula_unit": 8.59, "static_permittivity_tensor": [[6.1, 0, 0], [0, 5.62, 0], [0, 0, 5.16]], "electronic_permittivity_tensor": [[2.59, 0, 0.01], [0, 2.6, 0], [0.01, 0, 2.53]], "born_charges_e": [{"site": "Na1", "mean": 1.07, "tensor": [[1.09, -0.01, 0.02], [-0.01, 1.04, -0.02], [0, 0.02, 1.09]]}, {"site": "Na2", "mean": 1.03, "tensor": [[1.05, 0.01, -0.01], [0.01, 1.02, -0.01], [-0.01, 0.02, 1.03]]}, {"site": "Mn", "mean": 2.0, "tensor": [[2.04, -0.07, 0.14], [0.01, 2.09, 0.09], [-0.1, -0.13, 1.87]]}, {"site": "Si", "mean": 2.91, "tensor": [[2.89, 0.13, -0.28], [-0.07, 2.99, 0.29], [0.31, -0.24, 2.85]]}, {"site": "O1", "mean": -1.75, "tensor": [[-2.36, 0.13, -0.35], [0.14, -1.27, 0.07], [-0.47, 0.2, -1.61]]}, {"site": "O2", "mean": -1.75, "tensor": [[-2.07, -0.22, 0.55], [-0.15, -1.35, 0.19], [0.47, 0.33, -1.84]]}, {"site": "O3", "mean": -1.76, "tensor": [[-1.31, -0.12, 0.08], [-0.15, -2.4, -0.36], [0.01, -0.5, -1.57]]}, {"site": "O4", "mean": -1.75, "tensor": [[-1.32, -0.05, -0.14], [-0.01, -2.11, -0.57], [-0.2, -0.52, -1.81]]}], "infrared_active_frequencies_cm-1": [96, 104, 115, 146, 152, 162, 164, 173, 183, 190, 196, 200, 208, 223, 233, 239, 247, 259, 260, 264, 288, 301, 304, 324, 325, 356, 356, 382, 383, 448, 451, 503, 505, 528, 534, 542, 570, 838, 839, 867, 877, 880, 882, 894, 938], "permittivity_that_each_adds": [0.0, 0.02, 0.0, 0.0, 0.02, 0.01, 0.01, 0.0, 0.01, 0.01, 0.17, 0.0, 0.05, 0.1, 0.07, 0.34, 0.01, 0.21, 0.02, 0.53, 0.0, 0.29, 0.04, 0.06, 0.18, 0.05, 0.01, 0.01, 0.0, 0.07, 0.03, 0.02, 0.02, 0.08, 0.02, 0.1, 0.01, 0.0, 0.01, 0.05, 0.12, 0.16, 0.14, 0.0, 0.01], "other_optical_frequencies_cm-1": [], "highest_polar_longitudinal_frequency_cm-1": 983}, "structure": {"cell": {"a": 5.327, "b": 5.636, "c": 8.753, "beta": 127.24}, "sites": [["Na", "2a", 0, 0.1642, 0], ["Na", "2a", 0.2517, 0.3187, 0.7554], ["Mn", "2a", 0.7369, 0.3181, 0.2472], ["Si", "2a", 0.4858, 0.1843, 0.5016], ["O", "2a", 0.1601, 0.2036, 0.4811], ["O", "2a", 0.4206, 0.2959, 0.3075], ["O", "2a", 0.5884, 0.0953, 0.0224], ["O", "2a", 0.7641, 0.3312, 0.6946]], "relaxed_in": "r²SCAN+U (U = 1.7 eV on Mn)", "starting_structure": "a calculated one from the Open Quantum Materials Database"}, "ground_state": {"method": "r²SCAN+U", "program": "dft", "energy_above_hull_meV_per_atom": 0, "magnetic_order": "antiferromagnetic"}, "notes_on_the_results": {"notes": ["Of the 3.06 that the ions add to the mean permittivity, 0.53 comes from the vibration at 264 cm⁻¹ (kinetic energy 34% O, 29% Mn and 27% Na), 0.34 from that at 239 cm⁻¹ (58% Na and 35% O) and 0.29 from that at 301 cm⁻¹ (53% O, 23% Mn and 16% Si). The lowest vibration that adds 0.1 or more is at 196 cm⁻¹ (83% Na), and adds 0.17. The polar vibrations' mean frequency, weighted by what each adds and taken over inverse squares, is 294 cm⁻¹. That leaves out those under 196 cm⁻¹, which together add only 0.08.", "The lowest optical vibration's kinetic energy is 45% Mn, 32% O and 21% Na, and the highest one's 58% O and 42% Si.", "For comparison, the crystal was relaxed again and calculated wholly in PBEsol, with a U of 3.9 eV on Mn. Its volume there is 0.7% larger. Its gap on the k-mesh is then 2.78 eV. That gives a mean electronic permittivity of 2.82 and a static one of 6.04, with the lowest vibration at 95 cm⁻¹. That relaxation, and any run in PBEsol with phonons or Berry phases, count in this record's times, but not in its values."]}, "run_times": {"this_property": ["r²SCAN+U finite-difference Γ-point phonons with their ground state (32 atoms, 3×3×3 k-mesh, spin-polarised): 29 min on 16 vCPUs (Intel Xeon).", "r²SCAN+U single point with Berry-phase polarisation, 49 runs (32 atoms, 3×3×3 k-mesh, spin-polarised): 12 to 51 s each on 16 vCPUs, summing to 27 min.", "HSE06 single point (32 atoms, 8 k-points, spin-polarised): 1.9 min on 16 vCPUs (Intel Xeon).", "HSE06 DFPT permittivity and Born charges with their ground state (32 atoms, 8 k-points, further k-points of its own for the field's response, spin-polarised): 7.2 min on 32 vCPUs (Intel Xeon).", "PBEsol+U single point (32 atoms, 3×3×3 k-mesh, spin-polarised): 37 s on 4 vCPUs (AMD EPYC).", "PBEsol+U single point (32 atoms, 120 k-points, spin-polarised): 29 s on 16 vCPUs (AMD EPYC).", "PBEsol+U relaxation (32 atoms, 3×3×3 k-mesh, spin-polarised, 5 steps): 18 s on 16 vCPUs (AMD EPYC).", "PBEsol+U single point with band energies, 2 runs (32 atoms, 120 k-points, spin-polarised): 35 s (bands at 10 k-points) and 43 s (bands at 44 k-points) on 16 vCPUs (AMD EPYC).", "PBEsol+U DFPT Γ-point phonons, permittivity and Born charges with their ground state (32 atoms, 36 k-points, further k-points of its own for the field's response, spin-polarised): 2.1 min on 16 vCPUs (AMD EPYC).", "Together these used 20 vCPU-hours."]}}